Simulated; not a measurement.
{"formula": "Cu2O", "space_group": "Pn-3m", "property": "point defect", "of": {"defect": "Ag on Cu's site"}, "method": {"name": "HSE06 supercell at one k-point, with the atoms relaxed from where r²SCAN left them after a search in PBEsol, and corrected for its size, with r²SCAN's changes of energy in a larger supercell of 120 atoms", "program": "VASP 6.6.1, with our DFT code for the band gap and the permittivities, and pydefect 0.10.1 for the correction", "known_error": "This sort of defect wasn't checked systematically, but donors' levels deeper than 0.1 eV were 0.3 eV from measured ones on average, and anion vacancies' 0.5 eV; those tests had no larger supercell and no relaxation in the hybrid."}, "notes": ["Charges from +2 to −2 were calculated, in a supercell of 54 atoms whose images lie 9.5 Å apart. There, at one mean-value k-point, away from Γ, VASP relaxed eleven defect structures with PBEsol, and then, with r²SCAN, the best at each charge that the defect held. A relaxation stops, often at its first step in the second functional, once it is predicted to gain under 4 meV more in the first or 8 meV in the second, and that gain is counted. One that runs out of steps may have up to 50 meV left. The size correction (after Kumagai and Oba) uses a static permittivity of 9.2.", "Where Ag has a partly filled d or f shell, its levels are less sure, since its starting structures and spins are r²SCAN's, and a hybrid too can misplace such a shell.", "An electron that might trap itself beside it wasn't sought. Only the nearest neighbours are listed, so longer bonds may be left out.", "The remaining notes are on the crystal's structure and ground state.", "r²SCAN binds monovalent Cu in oxides too weakly against divalent Cu and the metal, by about 0.1 eV for each Cu atom in our test against measurement. So it makes Cu₂O unstable against CuO and Cu, though the real one is stable.", "r²SCAN puts Cu's and Ag's filled d levels too high, so such a compound's gap is typically 0.8 to 1.5 eV too narrow, and can close."], "structure": {"origin_choice": 2, "cell": {"a": 4.246}, "sites": [["Cu", "4b", 0, 0, 0], ["O", "2a", 0.25, 0.25, 0.25]], "relaxed_in": "r²SCAN", "starting_structure": "a measured one from the Crystallography Open Database"}, "values": {"host_band_gap_eV": 2.03, "stable_charges": [0], "transition_levels": []}, "ground_state": {"method": "r²SCAN", "program": "our DFT code", "energy_above_hull_meV_per_atom": 27, "magnetic_order": "none"}, "notes_on_the_results": {"notes": ["VASP then relaxed the perfect cell and one of the defect's structures in HSE06, on the same lattice. The perfect cell's atoms moved by up to 0.01 Å, which gained 0.01 eV, and the defect's structures were given the same moves beforehand. The valence-band top is the perfect cell's highest level, moved by r²SCAN's step from its k-point to the true top, and the gap of 2.0 eV is HSE06's by our DFT code.", "With r²SCAN, VASP also relaxed the states that are stable or nearly so in a larger supercell, of 120 atoms whose images lie 12.7 Å apart, and corrected them likewise. That changed their energies by +0.02 eV at 0. HSE06 wasn't run in that cell, and its energies at those charges are given the same changes.", "The defect is neutral at every Fermi level, with no level found in the gap. No positive state was found to be stable in the gap. No negative state was found to be stable in the gap.", "Counting from the valence-band top, the study from r²SCAN's energies, in the same gap, has no level in the gap.", "At a charge of 0, it has 2 O at 2.09 Å, where Cu had 2 O at 1.84 Å.", "The defect's own relaxation in HSE06 gained 0.01 eV at 0."]}, "run_times": {"this_property": ["Our DFT code, r²SCAN single point (6 atoms, 108 k-points): 4 s on 4 vCPUs (AMD EPYC).", "Our DFT code, HSE06 single point (6 atoms, 256 k-points): 11 s on 16 vCPUs (AMD EPYC).", "Our DFT code, r²SCAN single point with band energies (6 atoms, 256 k-points, bands at 4 k-points): 6 s on 4 vCPUs (AMD EPYC).", "Our DFT code, r²SCAN DFPT Γ-point phonons, permittivity and Born charges with their ground state (6 atoms, 500 k-points, 500-point k-mesh for the density and further k-points of its own for the field's response): 13 s on 16 vCPUs (AMD EPYC).", "pydefect, finite-size charge corrections, 10 runs: 1 to 2 s each on 4 vCPUs (Intel Xeon), summing to 19 s.", "Its runs, timed or not, include those on the perfect crystal, and the semilocal search for the defect's structures."]}}